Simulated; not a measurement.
{"formula": "Fr2K3H5", "space_group": "C2/m", "property": "relaxed structure and formation energy", "method": {"name": "r²SCAN+rVV10", "program": "dft", "known_error": "On compounds with a large volume per atom in our tests, it missed measured formation enthalpies by 0.06 eV per atom and volumes by 1.7% on average."}, "notes": ["A learned potential took the relaxation's first steps, and DFT finished it. No distortion of lower symmetry was looked for, except any that an order of spins or orbitals brings, so the crystal may be unstable against one.", "The values with spin–orbit coupling rest on a further run, with no atom moved. All the others leave it out.", "The hull is built from a list of measured and predicted phases of these elements, in the same method. Most of those were relaxed by a learned potential and then loosely by DFT, which in a few left the potential's cell as it was.", "The formation energy leaves out zero-point energy, which matters with so much hydrogen.", "A label such as K1 counts that element's sites, in the structure's order.", "The formation energy is relative to bcc Fr (a calculated form, as the solid has never been made), bcc K and H₂ molecules.", "Our list of phases has no other structure of this formula, so none was compared.", "Nearly all the compounds of Fr from which the hull is built are copies of like elements' compounds, so a missing competing phase is likelier than usual.", "Francium has no stable isotope, so this crystal is radioactive.", "The gap in r²SCAN+rVV10 is typically 20 to 30% too narrow, by our tests."], "values": {"formation_energy_eV_per_atom": -0.26, "energy_above_hull_meV_per_atom": 16, "band_gap_eV": 3.01, "gap_is_direct": false, "least_direct_gap_eV": 3.03, "density_g_per_cm3": 3.54, "volume_Å3_per_atom": 26.66, "magnetic_order": "none", "formation_energy_with_spin_orbit_eV_per_atom": -0.262, "band_gap_with_spin_orbit_eV": 2.99, "least_direct_gap_with_spin_orbit_eV": 3.01, "dimensions_of_bonding": 3, "is_polar": false, "nearest_neighbours_Å": {"K–H": 2.63, "Fr–H": 3.17}, "neighbours": {"Fr": "7 H at 3.17 to 3.33 Å", "K1": "6 H (2 at 2.85 and 4 at 2.86 Å) [KH₆ octahedron, angles 84 to 96°]", "K2": "5 H at 2.63 to 2.80 Å [KH₅ trigonal bipyramid]", "H1": "2 K at 2.63 Å (180° apart) and 4 Fr at 3.26 Å", "H2": "4 K (2 at 2.67, 1 at 2.80 and 1 at 2.85 Å) and 2 Fr at 3.33 Å", "H3": "3 K (1 at 2.72 and 2 at 2.86 Å) and 3 Fr (1 at 3.17 and 2 at 3.30 Å)"}, "shortest_distances_of_other_pairs_Å": {"K–K": 3.9}, "lowest_mixture_of_other_formulas": [{"formula": "KH", "space_group": "Fm-3m", "share_of_atoms": 0.6, "formation_energy_eV_per_atom": -0.309, "structure_is_from": "the Materials Project"}, {"formula": "FrH", "space_group": "Fm-3m", "share_of_atoms": 0.4, "formation_energy_eV_per_atom": -0.226, "structure_is_by_analogy": true}], "energy_above_that_mixture_meV_per_atom": 16}, "structure": {"cell": {"a": 14.664, "b": 4.25, "c": 10.506, "beta": 125.49}, "sites": [["Fr", "4i", 0.1743, 0, 0.7679], ["K", "2a", 0, 0, 0], ["K", "4i", 0.3868, 0, 0.6227], ["H", "2d", 0, 0.5, 0.5], ["H", "4i", 0.1925, 0, 0.3161], ["H", "4i", 0.4159, 0, 0.0878]], "relaxed_in": "r²SCAN+rVV10", "before_relaxation": {"source": "a guess, made by putting other elements into another crystal's structure, with its cell estimated from like compounds, by learned potentials and a fit to DFT's volumes", "space_group": "C2/m", "cell": {"a": 14.934, "b": 4.302, "c": 10.745, "beta": 125.49}, "sites": [["Fr", "4i", 0.174, 0, 0.7678], ["K", "2a", 0, 0, 0], ["K", "4i", 0.3853, 0, 0.623], ["H", "2d", 0, 0.5, 0.5], ["H", "4i", 0.1971, 0, 0.3154], ["H", "4i", 0.416, 0, 0.0909]]}}, "notes_on_the_results": {"notes": ["The relaxed crystal is itself among the listed phases, one built by analogy with a form of Cs₂K₃H₅.", "No moments survive from a start with parallel spins.", "The band gap is indirect, from the zone-boundary point k = (1, 0, −0.5) to the zone-boundary point k = (0, 0, 0.5). The least direct gap lies at the zone-boundary point k = (1, 0, −0.5). Here k is in the reciprocal axes of the conventional cell."]}, "run_times": {"relaxation_and_ground_state": ["The learned potential PET-MAD, first guess at the structure, which DFT may not use (10 atoms): 12 s on 4 vCPUs (AMD EPYC).", "r²SCAN+rVV10 single point, 2 runs (10 atoms): 25 s (24 k-points) and 1.7 min (40 k-points, spin-polarised) on 4 vCPUs (Intel Xeon).", "r²SCAN+rVV10 single point (10 atoms, 144 k-points): 6 s on 16 vCPUs (Intel Xeon).", "r²SCAN+rVV10 relaxation (10 atoms, 40 k-points, 5 steps): 41 s on 16 vCPUs (Intel Xeon).", "r²SCAN+rVV10 single point with band energies (10 atoms, 40 k-points, bands at 88 k-points): 15 s on 16 vCPUs (Intel Xeon).", "r²SCAN+rVV10 single point with band energies, 2 runs (10 atoms, 40 k-points): 30 s (bands at 11 k-points) and 33 s (bands at 34 k-points) on 4 vCPUs (Intel Xeon).", "r²SCAN+rVV10+SOC single point with band energies (10 atoms, 24 k-points, bands at 9 k-points): 22 s on 16 vCPUs (Intel Xeon).", "Together these used 36 vCPU-minutes."]}}